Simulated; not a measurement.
{"formula": "HfZrCu", "space_group": "P4/mmm", "property": "plasma frequency and Fermi velocity", "method": {"name": "r²SCAN", "program": "The DFT code and BoltzTraP2 26.3.1", "known_error": "In our tests on 28 metals, its plasma frequencies missed the measured ones by 13% in the median and were mostly too high, most of all in the magnets Fe and FeSn, at 1.7 and 2.6 times the measured."}, "notes": ["BoltzTraP2 interpolated the bands from 1080 irreducible k-points. The sums over the Fermi surface are at 300 K, without spin–orbit coupling. The plasma frequency is Drude's, unscreened. All electrons are taken to have one mean free path λ, which isn't calculated. Correlations that make electrons heavier are left out."], "structure": {"cell": {"a": 3.187, "c": 11.176}, "sites": [["Hf", "2g", 0, 0, 0.3475], ["Zr", "2h", 0.5, 0.5, 0.1573], ["Cu", "1a", 0, 0, 0], ["Cu", "1d", 0.5, 0.5, 0.5]], "relaxed_in": "r²SCAN", "starting_structure": "a calculated one from the Open Quantum Materials Database"}, "values": {"plasma_frequency_eV": 3.39, "rms_fermi_velocity_1e5_m_per_s": 4.2, "resistivity_times_mean_free_path_1e-16_ohm_m2": 19.1, "lowest_plasma_frequency_eV": 2.79, "highest_plasma_frequency_eV": 3.65, "resistivity_times_mean_free_path_along_best_axis_1e-16_ohm_m2": 15.9, "resistivity_times_mean_free_path_along_worst_axis_1e-16_ohm_m2": 31.7}, "ground_state": {"method": "r²SCAN", "program": "dft", "energy_above_hull_meV_per_atom": 0, "magnetic_order": "none"}, "notes_on_the_results": {"notes": ["The plasma frequency is 3.65 eV in the ab plane and 2.79 along c, with a root mean square of 3.39. On their own k-mesh, these sums have 0.47 states per eV and atom at the Fermi level.", "The resistivity times λ is 15.9 × 10⁻¹⁶ Ω m² in the ab plane and 31.7 along c, with a harmonic mean of 19.1."]}, "run_times": {"this_property": ["r²SCAN single point with band energies, 2 runs (6 atoms, 392 k-points): 15 s (bands at 72 k-points) and 19 s (bands at 180 k-points) on 4 vCPUs (AMD EPYC).", "r²SCAN single point with band energies, 5 runs (6 atoms, 392 k-points): from 12 s (bands at 320 k-points) to 18 s (bands at 1,080 k-points) on 16 vCPUs (AMD EPYC), summing to 73 s.", "BoltzTraP2, band interpolation and Boltzmann transport, 4 runs (6 atoms, 6 bands): from 5 s (72 irreducible k-points) to 13 s (1,080 irreducible k-points) on 4 vCPUs (AMD EPYC), summing to 29 s.", "Together these used 24 vCPU-minutes."]}}